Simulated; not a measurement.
{"formula": "Sc5MgIn3", "space_group": "P6_3/mcm", "property": "orbital make-up of the electronic states", "method": {"name": "r²SCAN, with Löwdin's projections of the states", "program": "our DFT code", "known_error": "In our tests on 61 crystals, our DFT code and VASP agreed within 0.05 eV on a centre and 1 point on a share nine times in ten, but another choice of orbitals often changes a share by 10 to 60% of itself, and typically moves a centre by 0.1 eV, or by 0.3 for an early metal's d and 0.7 for a metal's p."}, "notes": ["Our DFT code projects the states on free atoms' orbitals, made orthogonal by Löwdin's method, and our own script averages over energy, so counts and shares are approximate.", "A shell's centre is the mean energy of the middle 80% of its filled states, over all its element's atoms, and its marks are the means around their 10% and 90% points. Its count includes its share of the bonds, so a formally empty shell has one too.", "Energies are from the Fermi level, and states are counted down to −17 eV. A shell may have gaps between its marks, so its centre is a mean and needn't be a level. Weight in a distant band can pull a mark far out, and the centre too.", "Densities of states are of both spins, and are converged to about 5%, except beside narrow peaks and in dips. Those at the Fermi level are averaged over about 0.1 eV, so beside a steep edge they take in its tail.", "The rest of the states lies in shells that aren't named, such as most elements' outer s, or in no orbital, as between the atoms. Most metals' empty p shells aren't projected on, so their neighbours' counts and shares take in part of that weight.", "The d shell of Sc is wide enough to take in part of the neighbours' states, so its weight in the filled states and at the Fermi level can be too high.", "These states are calculated without spin–orbit coupling, which would split In 5p."], "caution": "The crystal's structure or ground state is in some doubt; see the notes after the results.", "values": {"filled_shells": {"Sc 3d": {"electrons_per_atom": 1.9, "centre_eV": -1.31, "lower_mark_eV": -4.1, "upper_mark_eV": -0.2}, "In 5s": {"electrons_per_atom": 1.3, "centre_eV": -5.89, "lower_mark_eV": -7.1, "upper_mark_eV": -3.5}, "In 5p": {"electrons_per_atom": 2.9, "centre_eV": -1.97, "lower_mark_eV": -4.1, "upper_mark_eV": -0.7}}, "states_at_the_fermi_level_per_eV_per_atom": 0.49, "mean_states_per_eV_per_atom_in_ranges_from_the_fermi_level": {"−1.5 to 0 eV": 0.75, "−0.3 to 0 eV": 0.57, "0 to 0.3 eV": 0.7, "0 to 1.5 eV": 0.91}, "shares_at_the_fermi_level_percent": {"Sc 3d": 83, "In 5p": 9, "the rest": 8}, "states_at_the_fermi_level_per_eV_per_atom_of_its_element": {"Sc 3d": 0.74, "In 5s": 0.003, "In 5p": 0.13}}, "structure": {"cell": {"a": 8.724, "c": 6.214}, "sites": [["Sc", "4d", "1/3", "2/3", 0], ["Sc", "6g", 0.317, 0, 0.25], ["Mg", "2b", 0, 0, 0], ["In", "6g", 0.6515, 0, 0.25]], "relaxed_in": "r²SCAN", "starting_structure": "a calculated one from the Open Quantum Materials Database"}, "ground_state": {"method": "r²SCAN", "program": "our DFT code", "energy_above_hull_meV_per_atom": 0, "magnetic_order": "antiferromagnetic", "kind_of_order_is_decided_in_this_method": false}, "notes_on_the_results": {"notes": ["Within 1.5 eV of the Fermi level the density of states, per eV and atom and averaged over about 0.1 eV, is highest (1.17) at +1.20 eV. Within 1.5 eV of the Fermi level it is lowest (0.46) at −0.40 eV.", "The remaining notes are on the crystal's structure and ground state.", "The magnetic order is undecided, since the lowest states are too close to rank with confidence. DFT often gives a metal weak moments that the real one lacks, so this one's may not be real.", "In its magnetic order, a distortion strains the crystal by up to 0.3% and shifts atoms by up to 0.02 Å, which is averaged out in the structure that is given."]}, "run_times": {"this_property": ["Our DFT code, r²SCAN single point with density of states (36 atoms, 72 k-points, 440-point k-mesh for the density of states, spin-polarised): 4.7 min on 16 vCPUs (AMD EPYC)."]}}